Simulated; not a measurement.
{"formula": "Y2ScZnC", "space_group": "P4/mmm", "property": "electric field gradients and quadrupole couplings", "method": {"name": "r²SCAN", "program": "dft", "known_error": "In our tests on 74 crystals, 83 quadrupole couplings of various elements lay typically 10% from the measured ones, and within 25% four times in five, though small ones can be far off."}, "notes": ["The gradients are for atoms at rest. Vzz is the tensor's principal value of largest size. A coupling is the size of eQVzz/h, for the isotope's tabulated quadrupole moment Q (Stone, IAEA, INDC(NDS)-0833, 2021)."], "caution": "Some of these results are doubtful; see the notes after them.", "values": {"sites": {"Y": {"Vzz_1e21_V_per_m2": -20.5, "asymmetry": 0.07}, "Sc": {"Vzz_1e21_V_per_m2": -14.6, "asymmetry": 0.0, "Vzz_axis": "along c (towards a neighbouring C)", "isotope": "45Sc", "quadrupole_coupling_size_MHz": 77.6, "highest_NQR_line_MHz": 16.6}, "Zn": {"Vzz_1e21_V_per_m2": 5.01, "asymmetry": 0.0, "isotope": "67Zn", "quadrupole_coupling_size_MHz": 14.8, "highest_NQR_line_MHz": 4.43}, "C": {"Vzz_1e21_V_per_m2": -0.86, "asymmetry": 0.0}}}, "structure": {"cell": {"a": 4.936, "c": 4.415}, "sites": [["Y", "2e", 0, 0.5, 0.5], ["Sc", "1a", 0, 0, 0], ["Zn", "1c", 0.5, 0.5, 0], ["C", "1b", 0, 0, 0.5]], "relaxed_in": "r²SCAN", "starting_structure": "a calculated one from the Alexandria database"}, "ground_state": {"method": "r²SCAN", "program": "dft", "energy_above_hull_meV_per_atom": 39, "magnetic_order": "none"}, "notes_on_the_results": {"notes": ["At Y, Zn and C, a coarser mesh of k-points may change the gradient by up to a quarter, or by 0.04 × 10²¹ V/m² where it is small."]}, "run_times": {"this_property": ["r²SCAN single point with electric field gradients, 2 runs (5 atoms): 15 s (1,620 k-points) and 24 s (3,718 k-points) on 4 vCPUs (AMD EPYC)."]}}